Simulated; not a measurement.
{"formula": "CaTaIr2Al", "space_group": "I-4m2", "property": "electric field gradients and quadrupole couplings", "method": {"name": "r²SCAN", "program": "dft", "known_error": "These runs use's own PAW data, which differ from the ground state's."}, "notes": ["The gradients are for atoms at rest. Vzz is the tensor's principal value of largest size. A coupling is the size of eQVzz/h, for the isotope's tabulated quadrupole moment Q (Stone, IAEA, INDC(NDS)-0833, 2021).", "Spin–orbit coupling is left out, which can move the gradients at and beside Ta and Ir. In our tests it moved some heavy elements' by next to nothing, and Bi's in Bi₂Se₃ by over half."], "caution": "Some of these results are doubtful; see the notes after them.", "structure": {"cell": {"a": 4.155, "c": 11.151}, "sites": [["Ca", "2a", 0, 0, 0], ["Ta", "2c", 0, 0.5, 0.25], ["Ir", "4e", 0, 0, 0.3835], ["Al", "2d", 0, 0.5, 0.75]], "relaxed_in": "r²SCAN", "starting_structure": "a calculated one from the Alexandria database"}, "values": {"sites": {"Ca": {"Vzz_1e21_V_per_m2": 2.47, "asymmetry": 0.0, "isotope": "43Ca", "quadrupole_coupling_size_MHz": 2.44, "highest_NQR_line_MHz": 0.523}, "Ta": {"Vzz_1e21_V_per_m2": 7.14, "asymmetry": 0.0, "isotope": "181Ta", "quadrupole_coupling_size_MHz": 547, "highest_NQR_line_MHz": 117}, "Ir": {"Vzz_1e21_V_per_m2": -24.1, "asymmetry": 0.51, "Vzz_axis": "along c (towards a neighbouring Ir)", "isotope": "191Ir", "quadrupole_coupling_size_MHz": 476, "highest_NQR_line_MHz": 248}, "Al": {"Vzz_1e21_V_per_m2": 0.86, "asymmetry": 0.0, "isotope": "27Al", "quadrupole_coupling_size_MHz": 3.05, "highest_NQR_line_MHz": 0.915}}}, "ground_state": {"method": "r²SCAN", "program": "dft", "energy_above_hull_meV_per_atom": 5, "magnetic_order": "none"}, "notes_on_the_results": {"notes": ["By Löwdin's projections in the DFT code, Ir's d orbitals hold 8.06 electrons, and dxy + dx²−y² − (dxz + dyz)/2 − dz² is +0.15, with z along the axis of Vzz. These counts move charge from anions to cations, so they compare only between sites with like neighbours, and to about 0.03 electron. A positive imbalance makes Vzz more positive, but uneven p orbitals, which aren't counted, often outweigh it.", "The gradient at Ir is less sure than the known error says.", "At Ca, Ta and Al, a coarser mesh of k-points may change the gradient by up to a quarter, or by 0.04 × 10²¹ V/m² where it is small."]}, "run_times": {"this_property": ["r²SCAN single point with electric field gradients (5 atoms, 4,000 k-points): 4.7 min on 4 vCPUs (Intel Xeon).", "r²SCAN single point with electric field gradients on a coarser k-mesh as a check (5 atoms, 1,944 k-points): 16 s on 4 vCPUs (Intel Xeon).", "r²SCAN single point (5 atoms, 864 k-points): 14 s on 4 vCPUs (AMD EPYC).", "Together these used 21 vCPU-minutes."]}}